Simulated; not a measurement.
{"fragment": "CH2CHNCCH2", "formula": "C4H5N", "face": "CoSi₂(110)", "about": "Part of a network of reactions for the thermal atomic layer deposition of CoSi2 on itself. The slab was cut from the crystal at rev-vdW-DF2's lattice (a = 5.349 Å), and is 7.6 Å thick, with its lowest 60% of atoms held and Co and Si outermost. In rev-vdW-DF2 its surface energy is 16% above that of the lowest face that was tried, (111), at chemical potentials midway between those of the film's equilibria with its two neighbouring solids. In rev-vdW-DF2's tests of this slab with Cl, CO and an adatom, a finer k-mesh than the energies' moved an energy of adsorption by up to 0.03 eV (1.8%), a wider cell (where the site was the same) by 0.02 eV (1.3%), and more held layers by 0.03 eV (1.8%), where the percentages are of those energies' mean size.", "method": "Plane-wave PAW DFT. rev-vdW-DF2 made the structures and vibrations, from starts that learned potentials proposed, and r²SCAN+rVV10, optB88-vdW and RPBE are single points on those structures. optB88-vdW is close kin to rev-vdW-DF2, so their agreement shows little, and RPBE has no dispersion, so it binds large fragments too weakly. A star marks what is adsorbed. Each fragment is alone in its cell on a clean face, where a film that grows is crowded and rough. Energies are electronic, with no zero-point energy unless they say so. The slab is Co30Si60, with its lowest 54 atoms held, in a cell of 1.21 nm² by 22.5 Å, with a dipole correction. Its k-mesh is 2×2 shifted for structures and 3×3 shifted for energies, which are extrapolated from a Gaussian smearing of 0.2 eV. Each energy had a search for lower electronic states. rev-vdW-DF2's also tested for a magnet, and the other methods have spin only where it found one. Free molecules and solids were relaxed in rev-vdW-DF2 too, in cells and meshes of their own, and each method has one cutoff for them and the slab. Atoms count as bonded within 1.22 times the sum of their covalent radii plus 0.1 Å, and hollows of different stacking aren't told apart. Wavenumbers are with the slab held still, so by the reduced mass the stretch of a bond to one of its atoms is too low, by up to about half where that atom is much the lighter.", "search": "The learned potential PET-MAD relaxed 112 starts, which were made by docking it at random sites. It then tried 96 changes to the lowest. Another learned potential relaxed 144 more starts. DFT relaxed 5 of the proposed structures.", "known_errors": ["Against 9 binding energies of H, O and small molecules on Ru, Rh and Ir, derived from measurements, the mean absolute error was 0.33 eV (29% of the mean size) in rev-vdW-DF2, 0.49 (43%) in r²SCAN+rVV10, 0.33 (29%) in optB88-vdW and 0.29 (25%) in RPBE. In rev-vdW-DF2, all of them were too strong. RPBE's error is mostly that of NH₃ and two alkanes, which it binds too weakly or not at all. In rev-vdW-DF2, 7 differences between them of over 0.2 eV (0.61 on average) were 25% off, and 100% had the right sign. So rev-vdW-DF2 missed our pass mark (0.2 eV and 25%, with differences under 50% off and 85% right in sign). Trends between faces are barely tested. No measured case had a halogen, a precursor or a large ligand, or was on Mo or a compound.", "A random 75 early fragments were searched again, about three times as hard and from another seed. In rev-vdW-DF2 that found a state over 0.1 eV lower (3% of a mean formation energy) in 6 of them, by at most 0.8 eV. The larger ones among them had had about 50 to 65 starts on PET-MAD, where later ones have 112."], "first_starts_that_became_something_else_on_PET-MAD": {"cyclo[C(CH2)CH2CHN]*": 1, "CH2CN* + CH2CH*": 1}, "adsorption_energy_eV": {"reaction": "CH2CHNCCH2(g) → CH2CHNCCH2*", "rev-vdW-DF2": -2.99, "r²SCAN+rVV10": -3.44, "optB88-vdW": -2.98, "RPBE": -1.57, "range": "1.87 eV, 68% of their mean size (0.46 eV without RPBE)", "signs": "agree"}, "formation_energy_eV": {"reaction": "4 CH4(g) + NH3(g) → CH2CHNCCH2* + 7 H2(g)", "rev-vdW-DF2": 4.06, "r²SCAN+rVV10": 4.44, "optB88-vdW": 3.96, "RPBE": 5.84, "range": "1.88 eV, 41% of their mean size (0.48 eV without RPBE)", "signs": "agree"}, "desorption": {"about": "Whole, by detailed balance with an ideal gas, assuming that every collision sticks with no barrier, on 15 sites a nm². It may react sooner. The adsorbate's atoms vibrate harmonically on a rigid slab, with imaginary modes and those under 50 cm⁻¹ raised to that, which understates the entropy of what is loosely bound.", "°C": [200, 300, 400], "rev-vdW-DF2_zero_point_change_on_adsorbing_eV": 0.1, "free_energy_of_adsorption_at_10_Pa_eV": {"rev-vdW-DF2": [-1.35, -1.01, -0.68], "r²SCAN+rVV10": [-1.8, -1.47, -1.13], "optB88-vdW": [-1.34, -1.01, -0.67], "RPBE": [0.07, 0.4, 0.74]}, "log10_rate_constant_per_s": {"rev-vdW-DF2": [-10.4, -5.0, -1.2], "r²SCAN+rVV10": [-15.2, -8.9, -4.6], "optB88-vdW": [-10.3, -4.9, -1.1], "RPBE": [4.7, 7.5, 9.4], "range": [19.9, 16.4, 14.0], "range_without_RPBE": [4.9, 4.0, 3.5]}}, "in_rev-vdW-DF2": {"bonded": "C to 1 Si (×4); N to 1 Co", "bonds_to_the_slab_Å": {"C1–Si(s)": [1.99], "C4–Si(s)": [1.91], "N5–Co(s)": [1.98], "C6–Si(s)": [1.96], "C8–Si(s)": [1.94]}, "own_bonds_Å": {"C1–C4": 1.47, "C4–N5": 1.31, "N5–C6": 1.48, "C6–C8": 1.52}, "bader_charge_e": -2.37, "bader_charges_e": {"C1": -0.54, "C4": -0.02, "N5": -1.12, "C6": -0.25, "C8": -0.61}, "work_function_eV": {"clean": 5.09, "with_it": 4.55}, "d_band_centre_of_the_bonded_atoms_when_clean_eV": -1.17, "largest_move_of_a_slab_atom_Å": 0.42, "wavenumbers_cm-1": "163 259 274 283 350 397 443 485 542 622 649 683 744 779 940 974 990 1056 1090 1118 1122 1247 1367 1398 1497 2927 2944 2957 2984 3033", "poses_and_their_eV_above_it_on_the_structures_mesh": [["C to 1 Si (×4); N to 1 Co", 0.0], ["C to 1 Co (×3); C to 1 Si; N to 1 Si", 0.08], ["C to 1 Co; C to 1 Co and 1 Si; N to 1 Si; C to 1 Si", 0.22], ["C to 1 Co (×2); C to 1 Si (×2); N to 1 Si", 0.38], ["C to 1 Si (×2); C to 1 Co and 1 Si (×2); N to 1 Si", 0.71]], "structure_Å": "C1 0.00 0.00 1.72; H2 0.35 0.85 2.32; H3 0.27 -0.95 2.21; C4 -1.40 -0.03 1.30; N5 -2.37 0.86 1.28; C6 -2.42 2.30 1.61; H7 -3.12 2.42 2.46; C8 -1.16 3.14 1.73; H9 -0.38 2.74 2.39; H10 -1.46 4.11 2.17; Si(s) 0.90 -0.05 -0.06; Si(s) -1.94 -1.23 -0.08; Co(s) -3.79 0.38 -0.01; Si(s) -3.36 2.73 -0.05; Si(s) -0.44 3.56 -0.02"}, "doubts": ["Some of these results are doubtful; see the notes after them."], "notes_on_the_results": {"doubts": ["It moves distant atoms of the slab by up to 0.42 Å, so its energy may include a change of the face itself."]}, "run_times": ["a search for a fragment's poses with the learned potential PET-MAD (100 atoms): 1,074 s on 16 vCPUs (AMD EPYC).", "relaxations with a learned potential, and not DFT (100 atoms): 27 s on one shared H100.", "rev-vdW-DF2 relaxation of a slab, 6 runs (90 to 100 atoms): 25 to 131 s each on 16 vCPUs (AMD EPYC, Intel Xeon).", "rev-vdW-DF2 single point on a slab, with a search for lower electronic states, 4 runs (90 to 100 atoms): 28 to 250 s each on 16 vCPUs (AMD EPYC).", "r²SCAN+rVV10 single point on a slab, with a search for lower electronic states, 2 runs (90 to 100 atoms): 115 to 234 s each on 16 vCPUs (AMD EPYC, Intel Xeon).", "optB88-vdW single point on a slab, with a search for lower electronic states, 2 runs (90 to 100 atoms): 46 to 47 s each on 16 vCPUs (AMD EPYC, Intel Xeon).", "RPBE single point on a slab, with a search for lower electronic states, 2 runs (90 to 100 atoms): 50 to 65 s each on 16 vCPUs (Intel Xeon).", "rev-vdW-DF2 force constants of an adsorbate by finite differences in the DFT code, 2 runs (100 atoms): 336 to 548 s each on 16 vCPUs (AMD EPYC)."]}